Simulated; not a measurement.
{"material": "amorphous Zr₆₅Ga₂₄Ti₁₁ oxide", "family": "optical oxide films and glasses", "design": {"base": "Zr", "second": "Ga", "second_percent": 24, "third": "Ti", "third_percent": 11, "fourth": null, "fourth_percent": 0}, "nominal_atomic_percent": {"Ga": 8.33, "O": 65.28, "Ti": 3.82, "Zr": 22.57}, "method": "One cell of this glass, which learned potentials quenched from the melt and DFT then relaxed. One cell's values scatter about the glass's. Springs kept the hot anions from pairing. So fast a quench leaves more disorder than a real glass has, and the composition may really crystallise or unmix. VASP then calculated the cells in r²SCAN+rVV10 at one k-point, without spin. A cell counts as relaxed if no force is over 0.15 eV/Å. A learned potential proposes how the ions follow a strain or a field, and directions in which it slides are pinned. That can leave one cell's modulus a fifth too high. The moduli are Voigt's averages, an upper bound. Neighbours are counted within 1.32 times the cation's usual distance to its three nearest anions, and their means are over the cations. The mean bond length averages each kind of bond's median. The formation energy is from the elements' crystals and molecules, whose runs had their own cutoff and k-meshes, with no correction. The electrons' responses are plain r²SCAN's. The spectrum is of independent electrons on a finer mesh, with the empty bands raised by HSE06's shift. Tauc's line is fitted where α is 30,000 to 200,000 per cm, and no gap is given where it ends well below the cells' lowest transitions. The index is at 633 nm, from ε∞ in a finite field, with that spectrum's dispersion.", "check_against_measurements": {"summary": "Against measurements on dense films and bulk glasses of oxides and oxynitrides, this method's mean error, and its root-mean-square error in a change, were: density 1% low and 5% (45 cases); Young's modulus 18% low and 21% (29 cases); index 1% high and 3% (34 cases); dielectric constant κ 3% low and 37% (76 cases); Tauc gap 13% low and 23% (31 cases, and 1 with no value). Over amorphous materials of all sorts, they were 1% high and 2% for 50 bond lengths, and 1% high and 13% for 53 coordination numbers. No formation energy or thermal conductivity was compared.", "properties": {"density": {"bar": "met", "least_change_taken_as_resolved": "12%"}, "Young's modulus": {"bar": "missed, with an error in a change of 21% (23% among films), against a bar of 11% and 64% for predicting no change", "least_change_taken_as_resolved": "26%"}, "refractive index": {"bar": "missed, with an error in a change of 4.1% among films, against a bar of 3.5% and 19% for predicting no change", "least_change_taken_as_resolved": "7%"}, "dielectric constant κ": {"bar": "missed, with an error in a change of 37% (45% among films), against a bar of 15% and 90% for predicting no change", "least_change_taken_as_resolved": "57%"}, "Tauc gap": {"bar": "missed, with an error in a change of 23%, against a bar of 9% and 39% for predicting no change", "least_change_taken_as_resolved": "26%"}, "mean bond length": {"bar": "missed, with an error in a change of 2.7% among films, against a bar of 2% and 22% for predicting no change", "least_change_taken_as_resolved": "4%"}, "mean coordination number": {"bar": "missed, with an error in a change of 13% (15% among films), against a bar of 10% and 69% for predicting no change", "least_change_taken_as_resolved": "17%"}}}, "known_limit": "In the comparison with measurements, five of nine films with much La or Zr had a calculated κ of 1.6 to 1.8 times the measured one, though two of LaLuO₃ had a third too little. So a rise in κ that comes from adding either may not be real.", "atoms_in_the_cell": {"Ga": 8, "O": 64, "Ti": 4, "Zr": 22}, "density_g_per_cm3": 5.335, "youngs_modulus_gpa": 117.947, "mean_coordination": 6.118, "mean_bond_length_angstrom": 2.078, "formation_energy_ev_per_atom": -3.241, "static_dielectric_constant": 23.648, "refractive_index": 2.176, "tauc_gap_ev": 4.499, "bulk_modulus_gpa": 113.957, "shear_modulus_gpa": 44.425, "electronic_dielectric_constant": 4.563, "hse06_gap_between_levels_at_gamma_ev": 4.534, "failures": [], "structure_from_the_learned_potential": {"cubic_cell_side_angstrom": 10.579, "positions_angstrom": {"Ga": [[2.734, 4.41, 4.838], [4.805, 4.43, 2.138], [9.167, 1.188, 3.979], [0.415, 4.751, 3.16], [9.323, 0.777, 9.553], [8.405, 3.742, 4.48], [2.729, 10.1, 7.822], [10.138, 6.969, 1.154]], "O": [[4.725, 7.05, 8.966], [1.633, 3.087, 3.811], [3.077, 1.952, 0.838], [2.535, 10.082, 5.866], [5.941, 2.61, 10.491], [6.244, 8.712, 10.139], [3.517, 2.783, 5.853], [1.917, 5.765, 3.707], [2.622, 8.587, 9.045], [10.008, 7.586, 5.019], [2.331, 0.663, 2.824], [4.008, 4.395, 0.452], [6.723, 4.089, 5.168], [2.897, 6.886, 0.93], [1.305, 9.605, 0.507], [9.44, 9.613, 10.062], [8.418, 1.459, 0.434], [7.242, 5.988, 8.589], [9.024, 2.876, 2.807], [10.002, 8.24, 2.369], [3.926, 5.389, 6.153], [9.178, 9.893, 5.501], [1.52, 4.478, 6.356], [5.978, 6.08, 0.482], [7.481, 6.534, 4.048], [10.428, 2.235, 9.394], [6.755, 9.274, 4.96], [5.036, 2.321, 2.521], [7.157, 1.626, 3.865], [0.149, 4.719, 9.924], [4.13, 7.776, 4.814], [1.075, 1.754, 6.563], [0.77, 9.787, 7.855], [4.112, 8.959, 2.015], [8.153, 4.243, 10.357], [1.687, 7.465, 6.369], [5.816, 7.056, 6.604], [9.89, 4.83, 4.653], [7.254, 8.234, 2.25], [4.815, 3.765, 8.348], [7.384, 9.075, 7.789], [5.886, 0.909, 6.23], [3.455, 1.105, 8.14], [1.195, 4.055, 1.466], [8.652, 1.202, 7.899], [4.192, 10.504, 10.481], [9.628, 5.391, 1.974], [0.389, 0.449, 4.306], [4.384, 9.13, 7.296], [0.559, 7.09, 10.2], [9.581, 4.61, 7.42], [2.407, 3.379, 9.118], [2.634, 5.725, 8.425], [6.335, 0.208, 1.571], [4.292, 0.616, 4.231], [9.972, 7.166, 7.783], [8.965, 10.329, 2.793], [9.033, 2.276, 5.533], [8.508, 7.071, 0.241], [1.642, 8.741, 3.635], [4.98, 6.271, 2.88], [0.278, 1.511, 1.47], [4.398, 4.185, 3.97], [6.716, 4.227, 2.251]], "Ti": [[1.762, 2.29, 2.016], [3.081, 4.013, 7.547], [0.72, 8.869, 9.564], [6.395, 7.601, 8.277]], "Zr": [[7.646, 9.453, 0.759], [7.346, 6.179, 1.857], [0.614, 9.164, 5.703], [5.657, 5.911, 4.844], [7.051, 2.165, 1.782], [3.109, 7.439, 3.004], [6.099, 4.573, 9.798], [2.181, 5.25, 10.343], [8.398, 8.475, 4.016], [9.839, 3.304, 0.527], [7.637, 0.001, 6.605], [4.071, 2.112, 9.659], [10.134, 2.648, 7.305], [5.456, 2.357, 4.71], [2.234, 1.335, 4.982], [0.527, 10.002, 2.38], [3.585, 7.152, 7.178], [4.17, 8.446, 10.512], [4.252, 0.449, 1.884], [4.832, 9.633, 5.401], [0.101, 6.032, 6.24], [9.265, 5.905, 9.112]]}}, "structure_relaxed_by_dft": {"cubic_cell_side_angstrom": 10.557, "positions_angstrom": {"Ga": [[2.721, 4.393, 4.838], [4.784, 4.457, 2.129], [9.134, 1.173, 3.966], [0.419, 4.694, 3.174], [9.327, 0.796, 9.525], [8.367, 3.738, 4.476], [2.743, 10.08, 7.821], [10.172, 6.953, 1.163]], "O": [[4.718, 6.98, 8.959], [1.608, 3.08, 3.793], [3.091, 1.929, 0.826], [2.548, 10.054, 5.867], [5.947, 2.636, 10.452], [6.236, 8.691, 10.096], [3.499, 2.766, 5.836], [1.888, 5.758, 3.726], [2.62, 8.544, 9.029], [9.962, 7.569, 5.029], [2.332, 0.667, 2.812], [4.022, 4.386, 0.419], [6.687, 4.065, 5.183], [2.865, 6.844, 0.95], [1.323, 9.574, 0.505], [9.429, 9.608, 10.055], [8.423, 1.531, 0.409], [7.221, 6.013, 8.582], [9.017, 2.887, 2.79], [9.989, 8.216, 2.383], [3.9, 5.359, 6.14], [9.155, 9.897, 5.447], [1.479, 4.427, 6.353], [5.959, 6.11, 0.528], [7.468, 6.483, 4.022], [10.412, 2.274, 9.356], [6.733, 9.252, 4.942], [5.034, 2.291, 2.513], [7.156, 1.61, 3.857], [0.13, 4.727, 9.905], [4.1, 7.753, 4.837], [1.079, 1.713, 6.554], [0.774, 9.771, 7.841], [4.101, 8.922, 2.014], [8.1, 4.322, 10.434], [1.675, 7.44, 6.353], [5.809, 7.026, 6.579], [9.854, 4.824, 4.658], [7.233, 8.18, 2.239], [4.792, 3.766, 8.321], [7.379, 9.08, 7.758], [5.86, 0.915, 6.219], [3.494, 1.115, 8.097], [1.218, 4.04, 1.453], [8.656, 1.211, 7.866], [4.19, 10.457, 10.45], [9.636, 5.367, 1.964], [0.381, 0.466, 4.274], [4.401, 9.085, 7.317], [0.588, 7.072, 10.173], [9.536, 4.633, 7.417], [2.394, 3.358, 9.109], [2.596, 5.694, 8.391], [6.345, 0.206, 1.531], [4.281, 0.594, 4.22], [9.967, 7.19, 7.785], [8.934, 10.305, 2.733], [9.017, 2.278, 5.528], [8.528, 7.101, 0.249], [1.625, 8.746, 3.656], [4.9, 6.269, 2.908], [0.28, 1.497, 1.439], [4.379, 4.152, 3.955], [6.683, 4.221, 2.283]], "Ti": [[1.768, 2.275, 1.982], [3.061, 3.966, 7.529], [0.728, 8.846, 9.534], [6.365, 7.621, 8.244]], "Zr": [[7.664, 9.396, 0.757], [7.405, 6.124, 1.831], [0.611, 9.141, 5.687], [5.635, 5.891, 4.832], [7.034, 2.167, 1.762], [3.084, 7.42, 3.012], [6.048, 4.626, 9.77], [2.16, 5.24, 10.312], [8.357, 8.44, 4.006], [9.802, 3.315, 0.54], [7.626, 0.034, 6.575], [4.086, 2.105, 9.639], [10.139, 2.672, 7.274], [5.437, 2.339, 4.695], [2.225, 1.322, 4.962], [0.518, 9.992, 2.362], [3.561, 7.117, 7.167], [4.179, 8.401, 10.5], [4.263, 0.427, 1.878], [4.811, 9.603, 5.407], [0.087, 6.022, 6.231], [9.238, 5.927, 9.095]]}}, "run_times": ["melt and quench on the learned potential PET-MAD-S 1.6 (with VASP's single points, to correct its pressure), 6 runs (98 to 103 atoms): 3,472 to 12,508 s each on 4 vCPUs (AMD EPYC, Intel Xeon).", "r²SCAN+rVV10 relaxation in VASP, 6 runs (98 to 103 atoms): 941 to 1,534 s each on 16 vCPUs (AMD EPYC, Intel Xeon).", "r²SCAN response to a field in VASP, 4 runs (98 to 101 atoms): 1,983 to 2,187 s each on 16 vCPUs (AMD EPYC).", "r²SCAN+rVV10 force constants in VASP, 4 runs (98 to 101 atoms): 1,015 to 1,470 s each on 16 vCPUs (AMD EPYC).", "r²SCAN+rVV10 elastic constants in VASP, 6 runs (98 to 103 atoms): 1,920 to 5,744 s each on 16 vCPUs (AMD EPYC).", "HSE06 levels in VASP, 4 runs (98 to 101 atoms): 255 to 826 s each on 16 vCPUs (AMD EPYC).", "r²SCAN optical spectrum in VASP, 4 runs (98 to 101 atoms): 966 to 1,936 s each on 16 vCPUs (AMD EPYC, Intel Xeon)."]}